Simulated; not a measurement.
{"formula": "Mn3SiN", "space_group": "Cmcm", "property": "altermagnetism and spin splitting", "method": {"name": "r²SCAN", "program": "dft", "known_error": "Its classing of a given order agreed with a second analysis for all 137 antiferromagnets in our tests, so it is as sure as the calculated order and structure."}, "notes": ["These values belong to the calculated collinear order, which may well not be the real one, and another order would have others.", "The remaining notes are on the crystal's structure and ground state.", "r²SCAN can give a metal moments that are too large, or that the real one lacks, and can choose the wrong order."], "caution": "The crystal's structure or ground state is in some doubt; see the notes after the results.", "structure": {"cell": {"a": 2.902, "b": 10.312, "c": 7.593}, "sites": [["Mn", "4c", 0, 0.0426, 0.25], ["Mn", "8f", 0, 0.3678, 0.0499], ["Si", "4c", 0, 0.7384, 0.25], ["N", "4a", 0, 0, 0]], "relaxed_in": "r²SCAN", "starting_structure": "a calculated one from the Open Quantum Materials Database"}, "values": {"is_altermagnet": false, "largest_spin_moment_within_a_sphere_μB": 2.82}, "ground_state": {"method": "r²SCAN", "program": "dft", "energy_above_hull_meV_per_atom": 91, "magnetic_order": "antiferromagnetic"}, "notes_on_the_results": {"notes": ["In the calculated order, spins are opposed in half of the Mn1–Mn2 pairs at 2.77 Å and in all of the Mn2–Mn2 pairs at 2.83 Å. An element's sites are numbered as they come in the structure. The real crystal's pattern can be another.", "It isn't an altermagnet, since a translation takes one spin's atoms to the other's, which makes the two spins' bands the same at every k-point. None of the orders that were searched is one.", "The remaining notes are on the crystal's structure and ground state.", "In its magnetic order, a distortion strains the crystal by up to 0.7% and shifts atoms by up to 0.05 Å, which is averaged out in the structure that is given."]}}